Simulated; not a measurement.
{"material": "monolayer arsenene on Sn(101)", "family": "contacts to monolayer semiconductors", "design": {"channel": "arsenene", "contact": "Sn", "face": "(101)"}, "system": "monolayer arsenene on Sn(101)", "channel": "arsenene", "contact": "Sn", "contact_structure": "white tin", "contact_face": "(101)", "method": "One unstrained sheet on a slab of the contact, relaxed in r²SCAN+rVV10 by our DFT code, with 0.1 eV of Gaussian smearing, from a structure that the learned potential PET-MAD had chosen and relaxed. The free sheet's HSE06 band edges, with spin–orbit shifts from r²SCAN in VASP, are placed by the electrostatic potential at the sheet's innermost atoms. The values are the cells' weighted mean.", "check_against_measurements": {"summary": "Against published spectra of 18 monolayers on clean conductors (such as those of Bruix et al.), hole barriers were 0.20 eV off (root mean square, and 0.64 at worst), and the change from one channel to another 0.13 eV off, while three monolayer transistors' electron barriers (Xing et al. and Liu et al.) were 0.16 to 0.63 eV under the calculated ones. The change from one contact to another is much less sure: in those spectra it was 0.23 eV off, no better than predicting no change (0.20), and in devices, mostly of thicker flakes that were calculated as one sheet, it was 0.34 eV off against 0.42, a gain that rests on one laboratory's series, with only 5 of 14 large calculated changes measured at half their size or more. One more measured contact gave no result, as its relaxation didn't settle. A later comparison, with one spectrum each of MoSSe, WSSe, PtTe₂, phosphorene, arsenene and PbI₂ (such as that of Sakano et al.), was worse: their hole barriers were 0.38 eV off (0.73 for phosphorene), and a change of channel 0.41 eV, against 0.73 for predicting none. Beyond those, only the dichalcogenides of Mo and W, PtSe₂, InSe and GaSe were compared. The other properties, the metallic compounds and most of the other contacts weren't.", "properties": {"electron barrier": {"bar": "missed, with an error of 0.23 eV in a change of contact in spectra, against 0.20 for predicting no change, though it met the bar in devices and, over all the spectra, for a change of channel", "least_change_taken_as_resolved": "0.45 eV"}, "hole barrier": {"bar": "missed, with an error of 0.23 eV in a change of contact in spectra, against 0.20 for predicting no change, though it met the bar in devices and, over all the spectra, for a change of channel", "least_change_taken_as_resolved": "0.45 eV"}}, "failed": {"a barrier's change between two contacts, against spectra": "an error in a change of 0.23 eV, against a bar of 0.40 and 0.20 for predicting no change, though it beat that against devices"}}, "limits": "This is an ideal, clean and static contact to an undoped sheet, unlike a metal that is evaporated straight onto one. The free sheet's edges are moved rigidly, which leaves out the contact's screening of the gap and the mixing of their states. Barriers read from transistors can be far lower. Only pure Fe, Co and Ni have spin, and no charge density wave is looked for, though a contact's free top layer can relax into one. The sheet can shift one thin slab's work function by up to about 0.3 eV.", "definitions": "The electron barrier is the sheet's conduction edge less the Fermi level, and the hole barrier the Fermi level less its valence edge. The spacing is between the two facing planes of atoms. The work of separation parts the two without letting either relax.", "free_sheet": {"structure": "buckled honeycomb", "lattice_A": [3.559, 3.559], "ionisation_energy_eV": 5.683, "electron_affinity_eV": 3.578}, "values": {"electron_barrier_eV": 0.681, "hole_barrier_eV": 1.424, "work_function_of_slab_underside_eV": 4.178, "vacuum_level_change_on_adding_sheet_eV": 0.098, "rigid_work_of_separation_J_per_m2": 0.391, "spacing_between_outer_planes_A": 3.012}, "cells": [{"contact_thickness": "8 planes", "contact_strains": [0.011, -0.0093], "area_A2": 175.55, "weight": 0.5, "values": {"electron_barrier_eV": 0.736, "hole_barrier_eV": 1.369, "work_function_of_slab_underside_eV": 4.236, "vacuum_level_change_on_adding_sheet_eV": 0.098, "rigid_work_of_separation_J_per_m2": 0.357, "spacing_between_outer_planes_A": 3.099}, "largest_force_eV_per_A": 0.032, "structure_from_learned_potential": {"cell_A": [[-1.78, 9.248, 0.0], [-17.797, -6.165, 0.0], [0.0, 0.0, 27.162]], "symbols": ["As", "As", "As", "As", "As", "As", "As", "As", "As", "As", "As", "As", "As", "As", "As", "As", "As", "As", "As", "As", "As", "As", "As", "As", "As", "As", "As", "As", "As", "As", "As", "As", "Sn", "Sn", "Sn", "Sn", "Sn", "Sn", "Sn", "Sn", "Sn", "Sn", "Sn", "Sn", "Sn", "Sn", "Sn", "Sn", "Sn", "Sn", "Sn", "Sn", "Sn", "Sn", "Sn", "Sn", "Sn", "Sn", "Sn", "Sn", "Sn", "Sn", "Sn", "Sn", "Sn", "Sn", "Sn", "Sn", "Sn", "Sn", "Sn", "Sn", "Sn", "Sn", "Sn", "Sn", "Sn", "Sn", "Sn", "Sn", "Sn", "Sn", "Sn", "Sn", "Sn", "Sn", "Sn", "Sn", "Sn", "Sn", "Sn", "Sn", "Sn", "Sn", "Sn", "Sn", "Sn", "Sn", "Sn", "Sn", "Sn", "Sn", "Sn", "Sn"], "positions_A": [[-27.196, 1.532, 18.723], [-25.426, 2.544, 20.124], [-28.981, 4.624, 18.676], [-27.208, 5.648, 20.069], [-23.633, 1.498, 18.756], [-21.833, 2.562, 20.078], [-25.424, 4.582, 18.728], [-23.596, 5.63, 20.035], [-27.19, 7.716, 18.713], [-25.399, 8.69, 20.124], [-20.051, 1.515, 18.72], [-18.303, 2.568, 20.133], [-21.83, 4.589, 18.641], [-20.082, 5.632, 20.057], [-23.633, 7.697, 18.679], [-21.86, 8.693, 20.093], [-18.263, 4.607, 18.726], [-16.53, 5.659, 20.161], [-20.064, 7.708, 18.706], [-18.32, 8.724, 20.157], [-14.77, 4.637, 18.761], [-12.941, 5.673, 20.058], [-16.556, 7.701, 18.752], [-14.754, 8.731, 20.101], [-18.293, 10.778, 18.772], [-16.537, 11.834, 20.162], [-11.175, 4.648, 18.644], [-9.419, 5.634, 20.085], [-12.983, 7.729, 18.679], [-11.202, 8.742, 20.068], [-14.763, 10.824, 18.772], [-12.934, 11.862, 20.061], [0.152, -0.006, 15.646], [-2.596, 3.437, 15.675], [-6.337, 1.032, 15.664], [-10.035, -1.456, 15.555], [-13.864, -3.786, 15.646], [-5.377, 6.866, 15.65], [-9.1, 4.389, 15.593], [-12.892, 1.992, 15.693], [-16.678, -0.363, 15.6], [-2.441, 6.386, 15.216], [-3.419, 0.574, 15.232], [-7.076, -1.879, 15.358], [-12.729, 4.964, 15.235], [-16.491, 2.608, 15.249], [-6.142, 3.977, 15.255], [-9.969, 1.526, 15.308], [-13.734, -0.826, 15.212], [-17.471, -3.217, 15.22], [-1.478, 0.232, 12.92], [-4.247, 3.657, 12.92], [-8.004, 1.259, 12.92], [-11.761, -1.138, 12.92], [-15.518, -3.536, 12.92], [-7.015, 7.082, 12.92], [-10.773, 4.684, 12.92], [-14.53, 2.287, 12.92], [-18.287, -0.111, 12.92], [-4.123, 6.626, 12.597], [-5.111, 0.804, 12.597], [-8.868, -1.594, 12.597], [-12.626, -3.991, 12.597], [-18.163, 2.859, 12.597], [-7.88, 4.229, 12.597], [-11.637, 1.832, 12.597], [-15.394, -0.566, 12.597], [-1.354, 3.202, 12.597], [-2.957, 0.463, 10.056], [-5.726, 3.888, 10.056], [-9.483, 1.491, 10.056], [-13.24, -0.907, 10.056], [-16.997, -3.304, 10.056], [-6.714, -1.934, 10.056], [-12.251, 4.916, 10.056], [-16.008, 2.518, 10.056], [-1.968, 6.286, 10.056], [-5.601, 6.858, 9.672], [-6.59, 1.036, 9.672], [-10.347, -1.362, 9.672], [-14.104, -3.759, 9.672], [-0.064, 0.008, 9.672], [-9.358, 4.461, 9.672], [-13.116, 2.063, 9.672], [-16.873, -0.334, 9.672], [-2.833, 3.433, 9.672], [-4.436, 0.695, 7.39], [-7.204, 4.12, 7.39], [-10.961, 1.722, 7.39], [-14.718, -0.675, 7.39], [-0.678, 3.092, 7.39], [-8.193, -1.703, 7.39], [-11.95, -4.1, 7.39], [-17.487, 2.75, 7.39], [-3.447, 6.518, 7.39], [-7.08, 7.09, 7.0], [-8.068, 1.267, 7.0], [-11.826, -1.13, 7.0], [-15.583, -3.528, 7.0], [-1.543, 0.24, 7.0], [-10.837, 4.692, 7.0], [-14.594, 2.295, 7.0], [-18.351, -0.103, 7.0], [-4.311, 3.665, 7.0]]}, "structure_after_dft": {"cell_A": [[-1.78, 9.248, 0.0], [-17.797, -6.165, 0.0], [0.0, 0.0, 27.162]], "symbols": ["As", "As", "As", "As", "As", "As", "As", "As", "As", "As", "As", "As", "As", "As", "As", "As", "As", "As", "As", "As", "As", "As", "As", "As", "As", "As", "As", "As", "As", "As", "As", "As", "Sn", "Sn", "Sn", "Sn", "Sn", "Sn", "Sn", "Sn", "Sn", "Sn", "Sn", "Sn", "Sn", "Sn", "Sn", "Sn", "Sn", "Sn", "Sn", "Sn", "Sn", "Sn", "Sn", "Sn", "Sn", "Sn", "Sn", "Sn", "Sn", "Sn", "Sn", "Sn", "Sn", "Sn", "Sn", "Sn", "Sn", "Sn", "Sn", "Sn", "Sn", "Sn", "Sn", "Sn", "Sn", "Sn", "Sn", "Sn", "Sn", "Sn", "Sn", "Sn", "Sn", "Sn", "Sn", "Sn", "Sn", "Sn", "Sn", "Sn", "Sn", "Sn", "Sn", "Sn", "Sn", "Sn", "Sn", "Sn", "Sn", "Sn", "Sn", "Sn"], "positions_A": [[-27.181, 1.539, 18.75], [-25.437, 2.563, 20.171], [-28.96, 4.614, 18.675], [-27.221, 5.651, 20.098], [-23.656, 1.525, 18.792], [-21.845, 2.575, 20.105], [-25.415, 4.6, 18.78], [-23.59, 5.666, 20.076], [-27.185, 7.72, 18.748], [-25.397, 8.717, 20.147], [-20.065, 1.545, 18.742], [-18.312, 2.577, 20.147], [-21.84, 4.609, 18.681], [-20.076, 5.647, 20.064], [-23.652, 7.71, 18.691], [-21.869, 8.704, 20.083], [-18.257, 4.614, 18.745], [-16.518, 5.638, 20.188], [-20.061, 7.722, 18.713], [-18.327, 8.713, 20.183], [-14.774, 4.601, 18.784], [-12.934, 5.65, 20.048], [-16.547, 7.692, 18.808], [-14.745, 8.708, 20.153], [-18.288, 10.777, 18.824], [-16.522, 11.814, 20.207], [-11.169, 4.629, 18.629], [-9.433, 5.628, 20.087], [-12.999, 7.714, 18.696], [-11.207, 8.732, 20.061], [-14.783, 10.779, 18.797], [-12.933, 11.842, 20.033], [0.138, -0.036, 15.659], [-2.592, 3.384, 15.644], [-6.346, 1.0, 15.672], [-10.081, -1.417, 15.593], [-13.896, -3.783, 15.661], [-5.355, 6.824, 15.635], [-9.114, 4.389, 15.617], [-12.911, 2.034, 15.68], [-16.686, -0.367, 15.619], [-2.463, 6.357, 15.209], [-3.476, 0.537, 15.206], [-7.181, -1.88, 15.261], [-12.789, 5.012, 15.21], [-16.546, 2.609, 15.224], [-6.208, 3.956, 15.221], [-10.042, 1.552, 15.245], [-13.778, -0.805, 15.212], [-17.496, -3.23, 15.214], [-1.478, 0.232, 12.905], [-4.247, 3.657, 12.905], [-8.004, 1.259, 12.905], [-11.761, -1.138, 12.905], [-15.518, -3.536, 12.905], [-7.015, 7.082, 12.905], [-10.773, 4.684, 12.905], [-14.53, 2.287, 12.905], [-18.287, -0.111, 12.905], [-4.123, 6.626, 12.574], [-5.111, 0.804, 12.574], [-8.868, -1.594, 12.574], [-12.626, -3.991, 12.574], [-18.163, 2.859, 12.574], [-7.88, 4.229, 12.574], [-11.637, 1.832, 12.574], [-15.394, -0.566, 12.574], [-1.354, 3.202, 12.574], [-2.957, 0.463, 10.086], [-5.726, 3.888, 10.086], [-9.483, 1.491, 10.086], [-13.24, -0.907, 10.086], [-16.997, -3.304, 10.086], [-6.714, -1.934, 10.086], [-12.251, 4.916, 10.086], [-16.008, 2.518, 10.086], [-1.968, 6.286, 10.086], [-5.601, 6.858, 9.643], [-6.59, 1.036, 9.643], [-10.347, -1.362, 9.643], [-14.104, -3.759, 9.643], [-0.064, 0.008, 9.643], [-9.358, 4.461, 9.643], [-13.116, 2.063, 9.643], [-16.873, -0.334, 9.643], [-2.833, 3.433, 9.643], [-4.436, 0.695, 7.403], [-7.204, 4.12, 7.403], [-10.961, 1.722, 7.403], [-14.718, -0.675, 7.403], [-0.678, 3.092, 7.403], [-8.193, -1.703, 7.403], [-11.95, -4.1, 7.403], [-17.487, 2.75, 7.403], [-3.447, 6.518, 7.403], [-7.08, 7.09, 6.974], [-8.068, 1.267, 6.974], [-11.826, -1.13, 6.974], [-15.583, -3.528, 6.974], [-1.543, 0.24, 6.974], [-10.837, 4.692, 6.974], [-14.594, 2.295, 6.974], [-18.351, -0.103, 6.974], [-4.311, 3.665, 6.974]]}}, {"contact_thickness": "10 planes", "contact_strains": [0.011, -0.0093], "area_A2": 175.55, "weight": 0.5, "values": {"electron_barrier_eV": 0.626, "hole_barrier_eV": 1.479, "work_function_of_slab_underside_eV": 4.12, "vacuum_level_change_on_adding_sheet_eV": 0.098, "rigid_work_of_separation_J_per_m2": 0.426, "spacing_between_outer_planes_A": 2.925}, "largest_force_eV_per_A": 0.013, "structure_from_learned_potential": {"cell_A": [[-1.78, 9.248, 0.0], [-17.797, -6.165, 0.0], [0.0, 0.0, 29.991]], "symbols": ["As", "As", "As", "As", "As", "As", "As", "As", "As", "As", "As", "As", "As", "As", "As", "As", "As", "As", "As", "As", "As", "As", "As", "As", "As", "As", "As", "As", "As", "As", "As", "As", "Sn", "Sn", "Sn", "Sn", "Sn", "Sn", "Sn", "Sn", "Sn", "Sn", "Sn", "Sn", "Sn", "Sn", "Sn", "Sn", "Sn", "Sn", "Sn", "Sn", "Sn", "Sn", "Sn", "Sn", "Sn", "Sn", "Sn", "Sn", "Sn", "Sn", "Sn", "Sn", "Sn", "Sn", "Sn", "Sn", "Sn", "Sn", "Sn", "Sn", "Sn", "Sn", "Sn", "Sn", "Sn", "Sn", "Sn", "Sn", "Sn", "Sn", "Sn", "Sn", "Sn", "Sn", "Sn", "Sn", "Sn", "Sn", "Sn", "Sn", "Sn", "Sn", "Sn", "Sn", "Sn", "Sn", "Sn", "Sn", "Sn", "Sn", "Sn", "Sn", "Sn", "Sn", "Sn", "Sn", "Sn", "Sn", "Sn", "Sn", "Sn", "Sn", "Sn", "Sn", "Sn", "Sn", "Sn", "Sn", "Sn", "Sn"], "positions_A": [[-33.438, -1.226, 21.561], [-31.574, -0.191, 22.791], [-35.238, 1.821, 21.537], [-33.382, 2.869, 22.781], [-29.836, -1.262, 21.382], [-28.086, -0.259, 22.822], [-31.62, 1.835, 21.359], [-29.874, 2.807, 22.822], [-33.437, 4.921, 21.397], [-31.647, 5.939, 22.772], [-26.283, -1.3, 21.491], [-24.456, -0.286, 22.824], [-28.042, 1.817, 21.477], [-26.275, 2.771, 22.937], [-29.824, 4.872, 21.467], [-28.07, 5.899, 22.87], [-24.483, 1.795, 21.499], [-22.718, 2.789, 22.921], [-26.244, 4.826, 21.582], [-24.444, 5.926, 22.864], [-20.919, 1.812, 21.536], [-19.176, 2.827, 22.991], [-22.669, 4.85, 21.527], [-20.932, 5.91, 22.946], [-24.463, 7.942, 21.412], [-22.731, 8.965, 22.863], [-17.435, 1.796, 21.562], [-15.602, 2.833, 22.865], [-19.145, 4.867, 21.588], [-17.393, 5.951, 22.964], [-20.906, 7.948, 21.541], [-19.17, 9.007, 22.975], [0.007, 0.02, 18.506], [-2.749, 3.474, 18.594], [-6.515, 1.118, 18.614], [-10.156, -1.476, 18.414], [-13.947, -3.842, 18.57], [-5.473, 6.916, 18.572], [-9.188, 4.509, 18.517], [-12.731, 1.913, 18.317], [-16.744, -0.339, 18.57], [-2.58, 6.418, 17.962], [-3.582, 0.625, 17.974], [-7.198, -1.8, 18.048], [-12.85, 4.914, 18.066], [-16.662, 2.622, 17.957], [-6.293, 4.054, 17.995], [-9.752, 1.533, 18.35], [-13.874, -0.855, 17.984], [-17.648, -3.171, 17.983], [-1.478, 0.232, 15.81], [-4.247, 3.657, 15.81], [-8.004, 1.259, 15.81], [-11.761, -1.138, 15.81], [-15.518, -3.536, 15.81], [-7.015, 7.082, 15.81], [-10.773, 4.684, 15.81], [-14.53, 2.287, 15.81], [-18.287, -0.111, 15.81], [-4.123, 6.626, 15.306], [-5.111, 0.804, 15.306], [-8.868, -1.594, 15.306], [-12.626, -3.991, 15.306], [-18.163, 2.859, 15.306], [-7.88, 4.229, 15.306], [-11.637, 1.832, 15.306], [-15.394, -0.566, 15.306], [-1.354, 3.202, 15.306], [-2.957, 0.463, 13.05], [-5.726, 3.888, 13.05], [-9.483, 1.491, 13.05], [-13.24, -0.907, 13.05], [-16.997, -3.304, 13.05], [-6.714, -1.934, 13.05], [-12.251, 4.916, 13.05], [-16.008, 2.518, 13.05], [-1.968, 6.286, 13.05], [-5.601, 6.858, 12.457], [-6.59, 1.036, 12.457], [-10.347, -1.362, 12.457], [-14.104, -3.759, 12.457], [-0.064, 0.008, 12.457], [-9.358, 4.461, 12.457], [-13.116, 2.063, 12.457], [-16.873, -0.334, 12.457], [-2.833, 3.433, 12.457], [-4.436, 0.695, 10.166], [-7.204, 4.12, 10.166], [-10.961, 1.722, 10.166], [-14.718, -0.675, 10.166], [-0.678, 3.092, 10.166], [-8.193, -1.703, 10.166], [-11.95, -4.1, 10.166], [-17.487, 2.75, 10.166], [-3.447, 6.518, 10.166], [-7.08, 7.09, 9.666], [-8.068, 1.267, 9.666], [-11.826, -1.13, 9.666], [-15.583, -3.528, 9.666], [-1.543, 0.24, 9.666], [-10.837, 4.692, 9.666], [-14.594, 2.295, 9.666], [-18.351, -0.103, 9.666], [-4.311, 3.665, 9.666], [-5.914, 0.927, 7.475], [-8.683, 4.352, 7.475], [-12.44, 1.954, 7.475], [-16.197, -0.443, 7.475], [-2.157, 3.324, 7.475], [-9.671, -1.471, 7.475], [-13.428, -3.868, 7.475], [-18.965, 2.982, 7.475], [-4.925, 6.749, 7.475], [-6.778, -1.926, 7.0], [-9.547, 1.499, 7.0], [-13.304, -0.899, 7.0], [-17.061, -3.296, 7.0], [-3.021, 0.471, 7.0], [-12.315, 4.924, 7.0], [-16.073, 2.526, 7.0], [-2.033, 6.294, 7.0], [-5.79, 3.896, 7.0]]}, "structure_after_dft": {"cell_A": [[-1.78, 9.248, 0.0], [-17.797, -6.165, 0.0], [0.0, 0.0, 29.991]], "symbols": ["As", "As", "As", "As", "As", "As", "As", "As", "As", "As", "As", "As", "As", "As", "As", "As", "As", "As", "As", "As", "As", "As", "As", "As", "As", "As", "As", "As", "As", "As", "As", "As", "Sn", "Sn", "Sn", "Sn", "Sn", "Sn", "Sn", "Sn", "Sn", "Sn", "Sn", "Sn", "Sn", "Sn", "Sn", "Sn", "Sn", "Sn", "Sn", "Sn", "Sn", "Sn", "Sn", "Sn", "Sn", "Sn", "Sn", "Sn", "Sn", "Sn", "Sn", "Sn", "Sn", "Sn", "Sn", "Sn", "Sn", "Sn", "Sn", "Sn", "Sn", "Sn", "Sn", "Sn", "Sn", "Sn", "Sn", "Sn", "Sn", "Sn", "Sn", "Sn", "Sn", "Sn", "Sn", "Sn", "Sn", "Sn", "Sn", "Sn", "Sn", "Sn", "Sn", "Sn", "Sn", "Sn", "Sn", "Sn", "Sn", "Sn", "Sn", "Sn", "Sn", "Sn", "Sn", "Sn", "Sn", "Sn", "Sn", "Sn", "Sn", "Sn", "Sn", "Sn", "Sn", "Sn", "Sn", "Sn", "Sn", "Sn"], "positions_A": [[-33.429, -1.255, 21.448], [-31.581, -0.184, 22.676], [-35.21, 1.807, 21.391], [-33.371, 2.857, 22.655], [-29.828, -1.27, 21.319], [-28.067, -0.231, 22.714], [-31.6, 1.837, 21.246], [-29.872, 2.823, 22.728], [-33.428, 4.929, 21.318], [-31.68, 5.952, 22.735], [-26.264, -1.278, 21.395], [-24.45, -0.219, 22.725], [-28.043, 1.847, 21.372], [-26.274, 2.814, 22.821], [-29.848, 4.91, 21.417], [-28.083, 5.943, 22.8], [-24.497, 1.834, 21.364], [-22.715, 2.808, 22.774], [-26.264, 4.88, 21.495], [-24.448, 5.969, 22.774], [-20.928, 1.846, 21.371], [-19.179, 2.83, 22.83], [-22.696, 4.903, 21.41], [-20.93, 5.945, 22.788], [-24.476, 7.982, 21.314], [-22.699, 9.002, 22.7], [-17.42, 1.811, 21.421], [-15.616, 2.816, 22.768], [-19.142, 4.884, 21.455], [-17.381, 5.948, 22.829], [-20.899, 7.965, 21.359], [-19.149, 9.009, 22.801], [0.078, -0.033, 18.42], [-2.756, 3.431, 18.634], [-6.466, 1.07, 18.578], [-10.028, -1.534, 18.323], [-13.923, -3.805, 18.474], [-5.415, 6.896, 18.53], [-9.09, 4.423, 18.407], [-12.623, 1.939, 18.298], [-16.69, -0.377, 18.437], [-2.543, 6.368, 17.969], [-3.549, 0.596, 17.966], [-7.077, -1.872, 18.124], [-12.842, 4.908, 18.031], [-16.581, 2.603, 17.998], [-6.177, 4.007, 18.037], [-9.652, 1.457, 18.324], [-13.797, -0.812, 18.0], [-17.661, -3.214, 18.002], [-1.478, 0.232, 15.803], [-4.247, 3.657, 15.803], [-8.004, 1.259, 15.803], [-11.761, -1.138, 15.803], [-15.518, -3.536, 15.803], [-7.015, 7.082, 15.803], [-10.773, 4.684, 15.803], [-14.53, 2.287, 15.803], [-18.287, -0.111, 15.803], [-4.123, 6.626, 15.312], [-5.111, 0.804, 15.312], [-8.868, -1.594, 15.312], [-12.626, -3.991, 15.312], [-18.163, 2.859, 15.312], [-7.88, 4.229, 15.312], [-11.637, 1.832, 15.312], [-15.394, -0.566, 15.312], [-1.354, 3.202, 15.312], [-2.957, 0.463, 13.075], [-5.726, 3.888, 13.075], [-9.483, 1.491, 13.075], [-13.24, -0.907, 13.075], [-16.997, -3.304, 13.075], [-6.714, -1.934, 13.075], [-12.251, 4.916, 13.075], [-16.008, 2.518, 13.075], [-1.968, 6.286, 13.075], [-5.601, 6.858, 12.515], [-6.59, 1.036, 12.515], [-10.347, -1.362, 12.515], [-14.104, -3.759, 12.515], [-0.064, 0.008, 12.515], [-9.358, 4.461, 12.515], [-13.116, 2.063, 12.515], [-16.873, -0.334, 12.515], [-2.833, 3.433, 12.515], [-4.436, 0.695, 10.252], [-7.204, 4.12, 10.252], [-10.961, 1.722, 10.252], [-14.718, -0.675, 10.252], [-0.678, 3.092, 10.252], [-8.193, -1.703, 10.252], [-11.95, -4.1, 10.252], [-17.487, 2.75, 10.252], [-3.447, 6.518, 10.252], [-7.08, 7.09, 9.737], [-8.068, 1.267, 9.737], [-11.826, -1.13, 9.737], [-15.583, -3.528, 9.737], [-1.543, 0.24, 9.737], [-10.837, 4.692, 9.737], [-14.594, 2.295, 9.737], [-18.351, -0.103, 9.737], [-4.311, 3.665, 9.737], [-5.914, 0.927, 7.565], [-8.683, 4.352, 7.565], [-12.44, 1.954, 7.565], [-16.197, -0.443, 7.565], [-2.157, 3.324, 7.565], [-9.671, -1.471, 7.565], [-13.428, -3.868, 7.565], [-18.965, 2.982, 7.565], [-4.925, 6.749, 7.565], [-6.778, -1.926, 7.129], [-9.547, 1.499, 7.129], [-13.304, -0.899, 7.129], [-17.061, -3.296, 7.129], [-3.021, 0.471, 7.129], [-12.315, 4.924, 7.129], [-16.073, 2.526, 7.129], [-2.033, 6.294, 7.129], [-5.79, 3.896, 7.129]]}}], "notes_on_the_results": {"notes": ["in the second cell, the contact's top atoms have rearranged, by up to 0.45 Å over the learned potential's relaxation and DFT's, while the slab's underside was held flat, so the barriers and the step in the vacuum level include any change that this makes in the contact"]}, "run_times": ["starting structure from the learned potential PET-MAD, 2 runs (104 to 122 atoms): 50 to 80 s each on 16 vCPUs (AMD EPYC).", "r²SCAN+rVV10 relaxation in our DFT code, 2 runs (104 to 122 atoms): 582 to 1,354 s each on 60 vCPUs (AMD EPYC, Intel Xeon).", "r²SCAN+rVV10 single point in our DFT code, 2 runs (104 to 122 atoms): 236 to 297 s each on 60 vCPUs (AMD EPYC, Intel Xeon).", "r²SCAN+rVV10 single points on the whole and its two parts in our DFT code, 2 runs (104 to 122 atoms): 339 to 413 s each on 60 vCPUs (AMD EPYC, Intel Xeon)."]}